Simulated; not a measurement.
{"material": "amorphous SiO₂/largely crystalline HfO₂ with an oxide layer of 50% Be and 50% Nb, at 10.9×10¹⁴ cations/cm²", "family": "thinner and thicker dipole layers between amorphous silica and largely crystalline hafnia", "design": {"dopant": "Nb", "codopant": "Be", "share": 50, "cations": 12}, "added_cations_1e14_per_cm2": {"Be": 5.44, "Nb": 5.44}, "method": "Learned potentials made this structure. NEP89 quenched the two films, and PET-MAD relaxed them, and then, with every mass set to 25 u, melted the middle of the stack at 5000 K, held it at 3200 K for 4.5 ps, cooled it to 1400 K in 9 ps and then to 100 K, and relaxed it. r²SCAN at 500 eV (PAW, Γ point, dipole correction) then relaxed it for up to 12 steps, towards 0.12 eV/Å. Atoms tagged 0 stayed where the potentials put them, and those tagged 2 moved as one body. The undoped stacks' and crystalline oxides' values were calculated beforehand in the DFT code, with the same PAW files. A threshold shift is the vacuum step of a blank, which is the same stack with a layer of HfO₂, less this stack's. The blank's layer has as many cations as this one. What HSE06 adds to the blank is taken from a blank with eight. No cell was tested for whether bonds still join the silica to the hafnia.", "check_against_measurements": "At this dose the method failed its check. With La, Al and Y, mean shifts from the blank were 0.37 V off, where predicting no shift gives 0.29, though the three came out in the measured order. From the stack with no layer, which wasn't the check's zero, they were 0.20 V off. The measured values were interpolated or scaled from other doses, and the other elements and quantities are unchecked at this one. No measured shift was compared for Be. No measured shift was compared for Nb.", "limits": "There is no silicon channel, gate metal or fixed charge, and the layer was put at the interface by hand. The potentials have no explicit long-range electrostatics. PET-MAD's energies favour large dipoles more than r²SCAN's do, so it probably exaggerates differences between layers. The slab's free faces can set its gap. The melt's height is fixed by an assumed volume for each oxide, which the added thickness mostly repeats.", "note": "This is one small glass. Its step scatters from glass to glass by 0.6 to 1.2 V, depending on the layer, so only the mean of many is a prediction. A state's shares are as the DFT code divides it among the atoms, and another division would give other shares.", "zero_of_the_shifts": "The blank only adds HfO₂ to HfO₂, which should shift nothing, yet its vacuum step lies 0.41 ± 0.05 V from that of the stack with no layer, for an unknown cause. So the zero of these shifts is unsure by about that much, and those from the blank were mostly more negative than the measured ones. This layer's mean shift is negative from the blank and positive from the stack with no layer, so the calculation doesn't show which way it moves a threshold.", "threshold_shift_of_all_cells_V": {"mean": -0.128, "standard_error": 0.07, "cells": 126, "mean_from_the_stack_with_no_layer": 0.292}, "r2SCAN": {"vacuum_step_hafnia_less_silica_eV": -1.178, "slab_gap_eV": 3.4, "highest_filled_state_shares": {"O": 0.95, "Si": 0.0, "Hf": 0.04, "Be": 0.0, "Nb": 0.0}, "lowest_empty_state_shares": {"O": 0.32, "Si": 0.01, "Hf": 0.05, "Be": 0.01, "Nb": 0.63}, "threshold_shift_V": 0.166, "largest_force_left_eV_per_angstrom": 0.065, "dopants": {"Be": {"effective_coordination_number": 3.54, "oxygen_bond_angstrom": 1.581, "share_of_its_oxygens_on_Si": 0.3, "share_of_its_oxygens_on_Hf": 0.55}, "Nb": {"effective_coordination_number": 5.35, "oxygen_bond_angstrom": 1.962, "share_of_its_oxygens_on_Si": 0.36, "share_of_its_oxygens_on_Hf": 0.58}}, "Si_O_Si_bridges": 39, "oxygens_on_one_Si": 18, "O_O_bonds": 0}, "structure_from_the_learned_potentials": {"cell_angstrom": [10.5, 10.5, 30.0], "elements": "O O Si O O O O O O Si Si O Si Si Si O O O Si O O O Si O O O Si Si O O Si O O O Si O Si O O Si O O O O O Si O Si O Si Si O O Si Si Si O O O O O Si O O O O Si Si O O O O Hf O O Hf Hf O O Hf O O O Hf O O O O O O O O O Hf O O O Hf Hf O O Hf O Hf O O Hf O Hf O Hf O O O Hf O Hf Hf O O O O O Hf Hf O Hf Hf Hf Hf O O O O O O Hf O O O O Hf O O Be O O Nb Be Nb Be O Nb Nb Nb O O O O O O O O Be Be O Nb Be O O O O O O O O O", "tags": "011110111000001011111011111000010110111000100010011000110110111011010101211221211111222112112222112221111222212121111222221121121111112211222222111111111111111111111111111111111", "positions_angstrom": [[4.499, 5.243, 8.18], [1.97, 2.503, 9.805], [5.605, 1.93, 15.697], [8.752, 6.865, 16.822], [5.582, 7.543, 20.844], [5.368, 9.921, 8.01], [6.171, 0.998, 10.009], [7.739, 8.233, 9.981], [9.078, 4.213, 12.042], [0.792, 3.009, 8.831], [7.914, 2.068, 6.556], [8.447, 5.785, 8.69], [2.76, 0.124, 5.816], [0.438, 2.083, 6.046], [7.73, 6.578, 9.897], [2.792, 8.955, 5.403], [1.853, 8.172, 11.34], [0.092, 0.455, 15.823], [7.73, 4.125, 15.896], [8.761, 6.616, 11.249], [9.981, 9.157, 11.254], [0.823, 3.657, 5.661], [3.424, 8.189, 10.927], [6.644, 0.314, 12.549], [3.776, 7.802, 19.155], [8.989, 9.686, 17.36], [1.855, 1.874, 11.3], [3.788, 9.513, 8.204], [1.086, 4.467, 8.112], [6.609, 2.054, 5.551], [2.963, 7.455, 6.233], [3.809, 6.738, 10.328], [4.731, 3.863, 5.926], [8.408, 1.786, 11.312], [4.721, 5.541, 9.75], [4.02, 1.155, 5.398], [4.489, 3.348, 11.782], [0.996, 9.579, 13.462], [4.238, 8.503, 12.311], [8.201, 5.135, 7.233], [9.337, 1.757, 5.803], [6.716, 5.608, 6.664], [5.167, 1.292, 17.17], [8.079, 3.522, 7.26], [2.84, 0.066, 7.435], [6.01, 0.874, 8.426], [6.272, 5.947, 10.096], [5.057, 2.26, 6.084], [9.622, 5.495, 6.462], [9.58, 2.918, 11.301], [6.832, 1.44, 11.43], [3.342, 8.028, 7.71], [1.396, 0.926, 5.356], [5.08, 5.308, 6.651], [0.971, 9.433, 11.839], [4.667, 5.109, 17.822], [7.493, 1.018, 7.747], [1.652, 0.27, 11.241], [9.922, 6.385, 13.56], [1.676, 6.366, 6.25], [4.329, 4.118, 10.379], [4.155, 8.088, 13.89], [9.944, 3.14, 9.713], [4.261, 6.503, 5.853], [3.648, 9.366, 9.826], [0.49, 2.425, 11.992], [0.707, 5.04, 6.6], [8.613, 8.327, 11.404], [0.707, 1.94, 7.628], [4.493, 4.521, 12.881], [5.08, 1.998, 7.697], [5.952, 2.704, 11.905], [9.017, 4.672, 23.105], [7.261, 7.802, 18.881], [0.103, 4.822, 19.051], [3.766, 2.085, 24.211], [7.266, 2.086, 24.213], [1.03, 5.84, 16.135], [5.515, 6.034, 24.586], [4.109, 10.048, 16.636], [2.052, 10.022, 20.905], [5.228, 2.045, 19.904], [8.906, 7.406, 20.69], [1.028, 1.542, 17.314], [0.262, 8.808, 22.829], [9.018, 3.23, 24.635], [3.765, 8.808, 22.826], [5.458, 8.669, 17.246], [2.464, 0.665, 16.146], [3.769, 6.086, 22.627], [6.065, 5.753, 18.422], [0.921, 0.017, 18.772], [7.26, 8.807, 22.828], [9.01, 9.92, 23.112], [7.263, 6.088, 22.627], [9.011, 0.786, 24.585], [2.045, 4.942, 20.999], [0.091, 6.329, 20.483], [5.513, 9.924, 23.115], [7.27, 3.558, 22.819], [2.014, 3.227, 24.629], [0.367, 0.949, 20.581], [5.384, 10.27, 21.023], [7.017, 1.366, 20.534], [8.882, 4.915, 20.874], [0.266, 6.088, 22.626], [5.518, 4.674, 23.104], [5.514, 0.789, 24.592], [0.262, 7.331, 24.215], [9.342, 10.05, 20.919], [3.764, 7.332, 24.215], [3.111, 2.16, 18.678], [9.01, 8.476, 24.64], [5.485, 5.028, 21.001], [8.883, 8.988, 19.253], [1.929, 7.378, 20.609], [7.143, 6.24, 20.494], [0.264, 2.085, 24.209], [2.013, 6.032, 24.582], [3.768, 3.556, 22.817], [2.014, 0.785, 24.582], [0.262, 0.837, 22.626], [7.994, 4.232, 17.53], [5.563, 8.957, 19.378], [7.26, 7.332, 24.216], [1.563, 3.457, 17.162], [1.973, 3.713, 19.392], [2.013, 9.919, 23.11], [6.687, 7.196, 16.462], [3.808, 6.34, 20.599], [2.27, 8.838, 17.154], [7.215, 10.371, 19.287], [2.05, 2.213, 20.952], [7.904, 8.642, 12.774], [3.771, 0.837, 22.628], [2.013, 8.475, 24.638], [3.615, 0.99, 20.461], [9.039, 2.026, 20.464], [7.261, 0.838, 22.629], [0.266, 3.557, 22.815], [5.511, 8.479, 24.644], [2.017, 4.671, 23.104], [9.014, 6.034, 24.584], [5.516, 3.232, 24.63], [1.525, 4.406, 16.022], [3.259, 2.298, 12.006], [7.822, 8.43, 15.392], [9.941, 6.2, 15.394], [9.074, 8.511, 16.358], [7.023, 9.798, 14.142], [6.654, 4.075, 18.386], [6.763, 5.376, 15.512], [3.874, 4.794, 14.622], [1.314, 9.566, 15.334], [2.026, 8.777, 19.124], [7.301, 3.226, 19.511], [3.278, 9.146, 14.807], [3.53, 6.629, 14.068], [10.499, 8.27, 15.63], [9.37, 1.955, 17.446], [4.571, 3.042, 15.168], [4.286, 5.727, 16.407], [5.63, 8.193, 14.571], [4.676, 2.266, 18.348], [9.046, 0.53, 16.449], [2.196, 4.182, 14.648], [9.186, 3.323, 18.94], [9.323, 5.629, 12.369], [5.271, 3.612, 17.78], [7.054, 2.678, 15.619], [0.448, 2.414, 19.162], [0.239, 7.96, 18.99], [3.829, 10.185, 18.813], [9.211, 4.394, 15.306], [3.447, 5.141, 18.882], [8.147, 0.358, 15.066], [5.457, 0.424, 15.004]]}, "structure_after_r2SCAN": {"cell_angstrom": [10.5, 10.5, 30.0], "elements": "O O Si O O O O O O Si Si O Si Si Si O O O Si O O O Si O O O Si Si O O Si O O O Si O Si O O Si O O O O O Si O Si O Si Si O O Si Si Si O O O O O Si O O O O Si Si O O O O Hf O O Hf Hf O O Hf O O O Hf O O O O O O O O O Hf O O O Hf Hf O O Hf O Hf O O Hf O Hf O Hf O O O Hf O Hf Hf O O O O O Hf Hf O Hf Hf Hf Hf O O O O O O Hf O O O O Hf O O Be O O Nb Be Nb Be O Nb Nb Nb O O O O O O O O Be Be O Nb Be O O O O O O O O O", "tags": "011110111000001011111011111000010110111000100010011000110110111011010101211221211111222112112222112221111222212121111222221121121111112211222222111111111111111111111111111111111", "positions_angstrom": [[4.499, 5.243, 8.18], [1.943, 2.482, 9.82], [5.285, 1.816, 15.657], [8.442, 6.756, 16.798], [5.172, 7.351, 20.768], [5.368, 9.921, 8.01], [6.13, 1.006, 10.004], [7.624, 8.198, 9.957], [8.993, 4.192, 11.95], [0.792, 3.009, 8.831], [7.914, 2.068, 6.556], [8.447, 5.785, 8.69], [2.76, 0.124, 5.816], [0.438, 2.083, 6.046], [7.678, 6.546, 9.885], [2.792, 8.955, 5.403], [1.714, 8.148, 11.203], [-0.222, 0.313, 15.778], [7.372, 4.046, 15.859], [8.685, 6.613, 11.244], [9.843, 9.162, 11.192], [0.823, 3.657, 5.661], [3.31, 8.176, 10.88], [6.499, 0.28, 12.517], [3.359, 7.621, 19.087], [8.651, 9.547, 17.316], [1.789, 1.844, 11.307], [3.788, 9.513, 8.204], [1.086, 4.467, 8.112], [6.609, 2.054, 5.551], [2.963, 7.455, 6.233], [3.775, 6.735, 10.313], [4.731, 3.863, 5.926], [8.342, 1.748, 11.316], [4.681, 5.522, 9.756], [4.02, 1.155, 5.398], [4.416, 3.324, 11.794], [0.795, 9.444, 13.399], [4.02, 8.494, 12.311], [8.201, 5.135, 7.233], [9.337, 1.757, 5.803], [6.716, 5.608, 6.664], [4.837, 1.155, 17.124], [8.079, 3.522, 7.26], [2.84, 0.066, 7.435], [6.01, 0.874, 8.426], [6.242, 5.876, 10.098], [5.057, 2.26, 6.084], [9.622, 5.495, 6.462], [9.52, 2.878, 11.265], [6.761, 1.429, 11.439], [3.342, 8.028, 7.71], [1.396, 0.926, 5.356], [5.08, 5.308, 6.651], [0.843, 9.392, 11.773], [4.284, 4.945, 17.798], [7.493, 1.018, 7.747], [1.562, 0.241, 11.254], [9.817, 6.262, 13.553], [1.676, 6.366, 6.25], [4.264, 4.113, 10.398], [3.897, 7.996, 13.857], [9.918, 3.092, 9.684], [4.261, 6.503, 5.853], [3.606, 9.37, 9.818], [0.423, 2.405, 11.983], [0.707, 5.04, 6.6], [8.486, 8.322, 11.38], [0.707, 1.94, 7.628], [4.387, 4.474, 12.914], [5.08, 1.998, 7.697], [5.89, 2.701, 11.914], [8.574, 4.478, 23.039], [6.847, 7.625, 18.764], [-0.309, 4.63, 19.005], [3.322, 1.891, 24.145], [6.822, 1.892, 24.147], [0.713, 5.696, 16.198], [5.071, 5.84, 24.52], [3.794, 9.926, 16.582], [1.645, 9.822, 20.836], [4.82, 1.853, 19.851], [8.475, 7.218, 20.602], [0.724, 1.384, 17.263], [-0.182, 8.614, 22.763], [8.575, 3.036, 24.569], [3.322, 8.614, 22.76], [5.071, 8.503, 17.183], [2.149, 0.525, 16.086], [3.326, 5.892, 22.561], [5.677, 5.545, 18.439], [0.55, -0.144, 18.716], [6.816, 8.612, 22.762], [8.567, 9.726, 23.046], [6.82, 5.894, 22.561], [8.568, 0.592, 24.519], [1.61, 4.769, 20.94], [-0.328, 6.149, 20.419], [5.07, 9.73, 23.05], [6.826, 3.363, 22.753], [1.571, 3.033, 24.563], [-0.049, 0.768, 20.513], [4.956, 10.075, 20.96], [6.61, 1.169, 20.466], [8.44, 4.729, 20.81], [-0.178, 5.894, 22.56], [5.075, 4.48, 23.038], [5.071, 0.595, 24.526], [-0.181, 7.137, 24.15], [8.923, 9.862, 20.842], [3.32, 7.138, 24.149], [2.705, 1.97, 18.606], [8.566, 8.282, 24.574], [5.046, 4.831, 20.948], [8.466, 8.801, 19.184], [1.511, 7.201, 20.551], [6.72, 6.03, 20.425], [-0.18, 1.89, 24.143], [1.57, 5.838, 24.516], [3.324, 3.362, 22.751], [1.57, 0.591, 24.516], [-0.182, 0.643, 22.56], [7.616, 4.119, 17.497], [5.149, 8.771, 19.316], [6.817, 7.138, 24.15], [1.195, 3.306, 17.099], [1.571, 3.536, 19.347], [1.57, 9.725, 23.044], [6.395, 7.108, 16.436], [3.384, 6.164, 20.544], [1.876, 8.686, 17.082], [6.801, 10.18, 19.221], [1.639, 2.027, 20.892], [7.768, 8.608, 12.752], [3.328, 0.643, 22.562], [1.57, 8.281, 24.572], [3.205, 0.796, 20.4], [8.636, 1.841, 20.398], [6.818, 0.644, 22.563], [-0.178, 3.363, 22.749], [5.067, 8.284, 24.578], [1.574, 4.477, 23.038], [8.571, 5.84, 24.518], [5.073, 3.038, 24.564], [1.232, 4.282, 15.981], [3.197, 2.256, 12.013], [7.538, 8.316, 15.344], [9.678, 6.105, 15.377], [8.771, 8.374, 16.317], [6.761, 9.704, 14.096], [6.262, 3.894, 18.333], [6.372, 5.282, 15.509], [3.599, 4.7, 14.599], [1.019, 9.434, 15.288], [1.615, 8.59, 19.054], [6.902, 2.992, 19.409], [3.005, 9.015, 14.796], [3.271, 6.537, 14.001], [10.175, 8.15, 15.565], [8.987, 1.802, 17.381], [4.241, 2.918, 15.132], [3.902, 5.583, 16.394], [5.38, 8.101, 14.509], [4.283, 2.099, 18.305], [8.73, 0.387, 16.415], [1.911, 4.113, 14.604], [8.792, 3.124, 18.857], [9.236, 5.589, 12.325], [4.87, 3.446, 17.73], [6.726, 2.582, 15.582], [0.057, 2.234, 19.099], [-0.162, 7.778, 18.923], [3.458, 10.014, 18.738], [8.831, 4.348, 15.247], [3.049, 4.96, 18.84], [7.848, 0.261, 15.048], [5.173, 0.318, 14.946]]}, "run_times": ["melt and quench of 2 cells with the learned potential PET-MAD, 64 runs (177 atoms): 2,100 to 5,420 s each on 4 vCPUs (AMD EPYC, Intel Xeon).", "r²SCAN relaxation, 127 runs (177 atoms): 115 to 738 s each on 16 vCPUs (AMD EPYC, Intel Xeon).", "HSE06 single point, 4 runs (177 atoms): 435 to 541 s each on 16 vCPUs (AMD EPYC)."]}